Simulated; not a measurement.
{"formula": "Y3AgGa", "space_group": "Cmcm", "property": "plasma frequency and Fermi velocity", "method": {"name": "r²SCAN", "program": "The DFT code and BoltzTraP2 26.3.1", "known_error": "In our tests on 28 metals, its plasma frequencies missed the measured ones by 13% in the median and were mostly too high, most of all in the magnets Fe and FeSn, at 1.7 and 2.6 times the measured."}, "notes": ["BoltzTraP2 interpolated the bands from 6318 irreducible k-points. The sums over the Fermi surface are at 300 K, without spin–orbit coupling, averaged over magnetic domains. The plasma frequency is Drude's, unscreened. All electrons are taken to have one mean free path λ, which isn't calculated. Correlations that make electrons heavier are left out.", "These are the figures of the magnetic order that is given, and can change much with that order.", "The remaining notes are on the crystal's structure and ground state.", "r²SCAN can give a metal moments that are too large, or that the real one lacks, and can choose the wrong order."], "values": {"plasma_frequency_eV": 1.8, "rms_fermi_velocity_1e5_m_per_s": 2.27, "resistivity_times_mean_free_path_1e-16_ohm_m2": 39.3, "lowest_plasma_frequency_eV": 1.24, "highest_plasma_frequency_eV": 2.03, "resistivity_times_mean_free_path_along_best_axis_1e-16_ohm_m2": 31.4, "resistivity_times_mean_free_path_along_worst_axis_1e-16_ohm_m2": 66.4}, "structure": {"cell": {"a": 5.107, "b": 19.468, "c": 5.146}, "sites": [["Y", "4c", 0, 0.066, 0.25], ["Y", "4c", 0, 0.2496, 0.25], ["Y", "4c", 0, 0.4332, 0.25], ["Ag", "4c", 0, 0.6563, 0.25], ["Ga", "4c", 0, 0.8424, 0.25]], "relaxed_in": "r²SCAN", "starting_structure": "a calculated one from the Alexandria database"}, "ground_state": {"method": "r²SCAN", "program": "dft", "energy_above_hull_meV_per_atom": 56, "magnetic_order": "antiferromagnetic"}, "notes_on_the_results": {"notes": ["The plasma frequency is 2.03 eV along a, 2.01 along c and 1.24 along b, with a root mean square of 1.80. On their own k-mesh, these sums have 0.61 states per eV and atom at the Fermi level.", "The resistivity times λ is 31.4 × 10⁻¹⁶ Ω m² along c, 34.0 along a and 66.4 along b, with a harmonic mean of 39.3."]}, "run_times": {"this_property": ["r²SCAN single point with band energies, 24 runs (20 atoms, 192 k-points, spin-polarised): from 67 s (bands at 48 k-points) to 3.6 min (bands at 632 k-points) on 16 vCPUs (AMD EPYC), summing to 62 min.", "BoltzTraP2, band interpolation and Boltzmann transport, 5 runs (20 atoms): from 4 s (20 bands, 48 irreducible k-points) to 35 s (22 bands, 2,290 irreducible k-points) on 4 vCPUs (AMD EPYC), summing to 56 s.", "BoltzTraP2, band interpolation and Boltzmann transport (20 atoms, 22 bands, 6,318 irreducible k-points): 1.7 min on 32 vCPUs (Intel Xeon).", "Together these used 18 vCPU-hours."]}}